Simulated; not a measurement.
{"formula": "C14H20N2O2", "space_group": "P2_1/c", "property": "effective masses", "method": {"name": "r²SCAN+rVV10 without spin–orbit coupling or phonons, as the bare bands' conductivity masses, averaged over each edge's carriers at 300 K", "program": "The DFT code and BoltzTraP2 26.3.1"}, "notes": ["A carrier's mass is the harmonic mean over directions.", "The distance to the next band is the least at one k-point, among the states within 0.1 eV of the edge.", "A density-of-states mass gives the effective density of states at 300 K, and can lie under the conductivity mass where a band isn't parabolic.", "Values are capped at 50 mₑ. A heavier mass is only rough, and the interpolation's noise can make it far too light.", "Coordinates of k are in the reciprocal axes of the conventional cell.", "The remaining notes are on the crystal's structure and ground state.", "In a crystal of molecules, the gap in r²SCAN+rVV10 was typically 35 to 45% narrower than by G₀W₀ in our tests."], "values": {"electron_mass_mₑ": 7.6, "electron_masses_by_direction_mₑ": {"normal to the bc plane": 3.2, "along c": 21, "along b": 29}, "electron_density_of_states_mass_mₑ": 8.4, "effective_density_of_conduction_states_at_300_K_per_cm3": 6.1e+20, "conduction_bottom_at": "zone-boundary point k = (0.5, 0, 0)", "distance_to_the_next_conduction_band_eV": 0.0, "hole_mass_mₑ": 39, "hole_masses_by_direction_mₑ": {"at 3° from a": 26, "along b": "over 50", "at 3° from the normal to the ab plane": "over 50"}, "hole_density_of_states_mass_mₑ": 20, "effective_density_of_valence_states_at_300_K_per_cm3": 2.3e+21, "valence_top_at": "zone-boundary point k = (0.5, 0.5, −0.5)", "distance_to_the_next_valence_band_eV": 0.0}, "structure": {"cell": {"a": 6.721, "b": 8.019, "c": 11.122, "beta": 91.86}, "sites": [["C", "4e", 0.0209, -0.0038, 0.1763], ["C", "4e", 0.0766, 0.5075, 0.2035], ["C", "4e", 0.2513, 0.6139, 0.4227], ["C", "4e", 0.3334, 0.0976, 0.515], ["C", "4e", 0.361, 0.6323, 0.3067], ["C", "4e", 0.397, 0.5058, 0.1103], ["C", "4e", 0.4334, 0.1038, 0.4078], ["H", "4e", 0.0135, 0.124, 0.867], ["H", "4e", 0.028, 0.0993, 0.6498], ["H", "4e", 0.0262, 0.6215, 0.1564], ["H", "4e", 0.1821, 0.0071, 0.1891], ["H", "4e", 0.206, 0.1788, 0.5249], ["H", "4e", 0.2866, 0.4924, 0.4644], ["H", "4e", 0.2953, 0.7136, 0.4847], ["H", "4e", 0.3402, 0.7602, 0.2717], ["H", "4e", 0.3796, 0.1909, 0.3396], ["H", "4e", 0.48, 0.1166, 0.1729], ["O", "4e", 0.0421, 0.6264, 0.4025], ["N", "4e", 0.2944, 0.5079, 0.2188]], "relaxed_in": "r²SCAN+rVV10", "starting_structure": "a measured one from the Crystallography Open Database"}, "ground_state": {"method": "r²SCAN+rVV10", "program": "dft", "energy_above_hull_meV_per_atom": 185, "magnetic_order": "none"}, "notes_on_the_results": {"notes": ["The valence band comes within 0.02 eV of its top at the zone-boundary point k = (0.5, 0, 0) too.", "Holes, whose edge lies at the zone-boundary point k = (0.5, 0.5, −0.5): 26.2 mₑ at 3° from a, 50 along b and 52 at 3° from the normal to the ab plane, with a harmonic mean of 38.8. Their band comes within 0.02 eV of that edge at the zone-boundary point k = (0.5, 0, 0), where the gap counts as direct. Their density-of-states mass, with all bands and valleys, is 20.3 mₑ. Two bands meet at the edge, to within 5 meV.", "The remaining notes are on the crystal's structure and ground state.", "Its volume ends 5% smaller than in the measured structure from which it began. The calculation leaves out thermal and zero-point expansion."], "on_the_method": {"known_error": "We have no test on crystals of molecules or on bands as narrow as its electrons' and holes', whose masses depend strongly on the functional, and whose real carriers often hop as small polarons."}}, "run_times": {"this_property": ["r²SCAN+rVV10 single point with band energies, 6 runs (76 atoms, 18 k-points): from 8 s (bands at 14 k-points) to 49 s (bands at 320 k-points) on 16 vCPUs, summing to 2.5 min.", "BoltzTraP2, band interpolation and Boltzmann transport (76 atoms, 4 bands, 220 irreducible k-points): 3 s on 4 vCPUs (AMD EPYC).", "Together these used 39 vCPU-minutes."]}}